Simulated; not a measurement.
{"formula": "K3TmSi2O7", "space_group": "P6_3/mcm", "property": "relaxed structure and formation energy", "method": {"name": "r²SCAN", "program": "our DFT code", "known_error": "On compounds of trivalent lanthanides with 4f in the core in our tests, it missed measured volumes by 1.5% and five formation enthalpies by 0.1 eV per atom on average. Its competing phases and elements may have used any of our builds. Put on one zero, their energies agreed within 0.13 meV per atom in nine of ten, but about one magnetic run in fifty ended in another state."}, "notes": ["A learned potential took the relaxation's first steps, and DFT finished it. No distortion of lower symmetry was looked for, except any that an order of spins or orbitals brings, so the crystal may be unstable against one.", "The hull is built from a list of measured and predicted phases of these elements, in the same method. Most of those were relaxed by a learned potential and then loosely by DFT, which in a few left the potential's cell as it was.", "A label such as K1 counts that element's sites, in the structure's order.", "The formation energy is relative to bcc K, hcp Tm (taken without spin, though weak 5d moments would lower that metal by about 25 meV per atom in r²SCAN with 4f frozen), diamond Si and O₂ molecules.", "Tm is calculated as trivalent, with its 4f electrons held in the core, so their moment and levels are left out. Its PAW file is pslibrary's, regenerated with an added f projector that was set by agreement with VASP.", "Holding 4f in the core leaves false steps in formation energy from one lanthanide to the next. In our tests against measurement, and relative to La₂O₃, the sesquioxides in plain r²SCAN are bound too weakly by 0.4 eV for each Pr, 0.25 for Nd and 0.1 for Sm, and too strongly by up to 0.1 for Tb to Er and 0.2 for Tm. Gd's and Lu's, with 4f in the valence, are 0.15 and 0.2 too weak on that scale. The steps are smaller in alloys. The energy above the hull mostly cancels these steps. A frozen 4f shell overstates the lanthanides' contraction. In our r²SCAN tests against measured cells, insulators' volumes were typically 2% too large with Pr or Nd and 1 to 2% too small with Dy to Tm, against 0.5% too large with Y, La or Lu. Tm's empty 4f level may really lie below the conduction band, and narrow the gap.", "The gap in r²SCAN is usually too narrow, unless a real 4f level lies inside it."], "caution": "Some of these results are doubtful; see the notes after them.", "values": {"formation_energy_eV_per_atom": -2.971, "energy_above_hull_meV_per_atom": 0, "band_gap_eV": 4.35, "gap_is_direct": true, "least_direct_gap_eV": 4.35, "density_g_per_cm3": 3.84, "volume_Å3_per_atom": 15.11, "magnetic_order_without_4f_moments": "none", "dimensions_of_bonding": 3, "is_polar": false, "nearest_neighbours_Å": {"Si–O": 1.62, "Tm–O": 2.2, "K–O": 2.73}, "neighbours": {"K1": "6 O at 2.73 Å", "K2": "9 O (6 at 2.89 and 3 at 2.95 Å)", "K3": "9 O (8 at 2.73 to 2.98 and 1 at 3.38 Å) and 4 Si (1 at 3.26, 1 at 3.33 and 2 at 3.38 Å) [1 more O at 3.74 Å]", "Tm1": "6 O at 2.25 Å [TmO₆ trigonal prism]", "Tm2": "6 O at 2.20 Å [TmO₆ octahedron, angles 88 to 94°]", "Si": "4 O (3 at 1.62 and 1 at 1.67 Å) [SiO₄ tetrahedron]", "O1": "2 Si at 1.67 Å (133° apart) and 4 K (2 at 2.95 and 2 at 3.38 Å)", "O2": "1 Si at 1.62 Å, 1 Tm at 2.25 Å and 3 K (1 at 2.73 and 2 at 2.93 Å)", "O3": "1 Si at 1.62 Å, 1 Tm at 2.20 Å and 4 K at 2.73 to 2.98 Å"}, "shortest_distances_of_other_pairs_Å": {"Si–Si": 3.06, "K–K": 3.5, "K–Tm": 3.51, "Tm–Si": 3.68}, "lowest_mixture_of_other_formulas": [{"formula": "K2SiO3", "space_group": "Cmce", "share_of_atoms": 0.692, "formation_energy_eV_per_atom": -2.538, "structure_is_by_analogy": true}, {"formula": "Tm2SiO5", "space_group": "C2/c", "share_of_atoms": 0.308, "formation_energy_eV_per_atom": -3.729, "structure_is_by_analogy": true}], "energy_above_that_mixture_meV_per_atom": -66}, "measured": ["Measured at an unlisted temperature: a = 9.802 Å and c = 14.286 Å (Vidican et al., Journal of Solid State Chemistry 170, 203, 2003; COD 1536021). The relaxed volume is 0.9% smaller. In the measured cell, the relaxed fractional coordinates put every atom within 0.02 Å of its measured place.", "Measured: volume 15.24 Å³/atom (diffraction)."], "structure": {"cell": {"a": 9.772, "c": 14.247}, "sites": [["K", "2b", 0, 0, 0], ["K", "4c", "1/3", "2/3", 0.25], ["K", "12k", 0.3321, 0, 0.0912], ["Tm", "2a", 0, 0, 0.25], ["Tm", "4d", "1/3", "2/3", 0], ["Si", "12k", 0.3423, 0, 0.6425], ["O", "6g", 0.5896, 0, 0.25], ["O", "12k", 0.1766, 0, 0.6488], ["O", "24l", 0.1565, 0.4786, 0.5907]], "relaxed_in": "r²SCAN", "before_relaxation": {"source": "a measured one from the Crystallography Open Database", "space_group": "P6_3/mcm", "cell": {"a": 9.802, "c": 14.286}, "sites": [["K", "2b", 0, 0, 0], ["K", "4c", "1/3", "2/3", 0.25], ["K", "12k", 0.3318, 0, 0.0923], ["Tm", "2a", 0, 0, 0.25], ["Tm", "4d", "1/3", "2/3", 0], ["Si", "12k", 0.3426, 0, 0.6427], ["O", "6g", 0.5914, 0, 0.25], ["O", "12k", 0.1768, 0, 0.6478], ["O", "24l", 0.1559, 0.4775, 0.5913]]}}, "notes_on_the_results": {"notes": ["Through its 6 O, each Tm shares corners with 6 Si. Through its 4 O, Si shares corners with 3 Tm and 1 Si (Si–O–Si 133°). That count leaves out K.", "The K₂SiO₃ in the mixture lies 5 meV per atom below a measured form, which is in space group P2_1/c (COD 1530995).", "Another structure of this formula, one built by analogy with a form of K₃LuSi₂O₇, in space group P6_3/mmc, lies 3 meV per atom above the crystal, which counts as a tie, and has nearly the same volume.", "The relaxed crystal is itself among the listed phases, one from the Materials Project, and the Materials Project or the COD lists a sample in its space group.", "No moments survive from a start with parallel spins.", "The band gap is direct, at Γ."]}, "run_times": {"relaxation_and_ground_state": ["The learned potential PET-OMat, first guess at the structure, which DFT may not use (78 atoms): 11 s on 4 vCPUs (Intel Xeon).", "Our DFT code, r²SCAN single point, 2 runs (78 atoms): 17 s (48 k-points) and 29 s (18 k-points, spin-polarised) on 16 vCPUs (AMD EPYC).", "Our DFT code, r²SCAN relaxation (78 atoms, 18 k-points, 5 steps): 22 s on 16 vCPUs (AMD EPYC).", "Our DFT code, r²SCAN single point with band energies, 2 runs (78 atoms, 18 k-points): 20 s (bands at 3 k-points) and 51 s (bands at 34 k-points) on 16 vCPUs (AMD EPYC).", "Together these used 38 vCPU-minutes."]}}